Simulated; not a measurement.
{"material": "amorphous Hf₀.₇B₀.₃O₁.₈₅ on GaN", "family": "amorphous insulators on GaN and silicon carbide", "design": {"channel": "GaN", "host": "Hf", "guest": "B", "share": 0.3, "nitrogen": 0}, "what": "one cell of amorphous Hf₀.₇B₀.₃O₁.₈₅", "formula": "Hf28B12O74", "method": "Quenched from the melt with the learned potential PET-MAD, which also gave the vibrations, and relaxed with its cell in r²SCAN (our DFT code). The gap with vibrations is from one snapshot, so its difference from the gap at rest is noisy. A gap is at Γ. It passes over one filled level for every 20 anions, and up to as many empty ones that are spread over fewer than ten atoms. The optical permittivity is from r²SCAN in VASP.", "check_against_measurements": {"summary": "Barriers for holes were compared with 18 photoemission values from three groups, mostly of simple oxides on GaN. A change of insulator within one group's values was 0.63 eV off, against 1.03 eV for predicting no change, but among the metal oxides alone it was hardly better than predicting no change. Barriers for electrons failed the same check (1.6 eV off, no better than no change), and oxynitrides, the interface's own dipole and the other properties are unchecked.", "properties": {"barrier for holes": {"bar": "missed, with an error in a change of 0.63 eV, where 0.5 was allowed and predicting no change gives 1.03", "least_change_taken_as_resolved": "0.65 eV"}}, "failed": {"barrier for electrons": "an error in a change of 1.63 eV, against a bar of 0.50 and 1.60 for predicting no change"}}, "known_limit": "Against 12 measured cases on GaN and SiC, ten of this method's conduction edges were within about 0.8 eV, as often high as low. MgO's was about 3 eV too low, and that of an oxide of Al and Ti 1.5 eV too high. So a change in the barrier for electrons between insulators was no better than predicting none.", "caveats": ["By our own rule, a cell is partly crystallised if its cations' strongest Bragg peak is over half a perfect crystal's. Glassy ones have 0.15 to 0.4 of it, and some lie between.", "The hybrid's gaps of these glasses can miss those of real films by about 2 eV either way. Silica's is 9.9 eV against a measured 8.9 (Afanas'ev and Stesmans, 2000), and MgO's barriers on GaN are 2.3 eV for holes and 0.1 for electrons, against a measured 1.2 and 2.8 (Supardan and colleagues, 2019)."], "quench_ps": 14.1, "partly_crystallised": false, "density_g_cm3": 7.13, "optical_permittivity_zz": 3.531, "gap_ev": {"r2scan": 4.697, "hse06": 5.834, "dielectric_dependent_pbe0": 6.927, "dielectric_dependent_pbe0_with_vibrations": 6.512}, "cations": {"B": {"anions_around": 3.083, "median_bond_angstrom": 1.386}, "Hf": {"anions_around": 6.321, "median_bond_angstrom": 2.119}}, "largest_force_left_ev_angstrom": 0.047, "structure_from_learned_potential": {"lattice_angstrom": [[11.38, 0.0, 0.0], [0.0, 11.38, 0.0], [0.0, 0.0, 11.38]], "sites_fractional": [["O", 0.3139, 0.5505, 0.3148], ["O", 0.3039, 0.0929, 0.474], ["O", 0.1163, 0.7247, 0.5793], ["O", 0.7593, 0.3803, 0.6443], ["Hf", 0.0759, 0.7062, 0.9842], ["Hf", 0.7844, 0.4759, 0.4107], ["B", 0.281, 0.204, 0.5221], ["Hf", 0.772, 0.4933, 0.1206], ["O", 0.899, 0.3387, 0.4493], ["O", 0.4141, 0.4961, 0.5637], ["O", 0.2945, 0.7397, 0.7238], ["Hf", 0.8332, 0.9946, 0.6901], ["O", 0.9611, 0.0799, 0.3203], ["O", 0.1316, 0.865, 0.9166], ["O", 0.4861, 0.4195, 0.3086], ["Hf", 0.6021, 0.9725, 0.858], ["B", 0.4049, 0.7573, 0.7684], ["O", 0.9615, 0.2784, 0.2306], ["O", 0.8939, 0.4008, 0.0327], ["B", 0.0598, 0.0668, 0.2372], ["O", 0.15, 0.5084, 0.5063], ["Hf", 0.8569, 0.9241, 0.3545], ["O", 0.4451, 0.8668, 0.796], ["Hf", 0.5539, 0.3055, 0.1909], ["O", 0.9065, 0.6432, 0.9052], ["O", 0.7476, 0.3629, 0.8555], ["Hf", 0.0463, 0.4042, 0.132], ["O", 0.2513, 0.1995, 0.8794], ["O", 0.2597, 0.9806, 0.7816], ["O", 0.4064, 0.0001, 0.6281], ["O", 0.6259, 0.5029, 0.4744], ["O", 0.2256, 0.3771, 0.1591], ["O", 0.802, 0.9386, 0.8584], ["Hf", 0.2591, 0.5912, 0.6158], ["O", 0.4906, 0.3439, 0.775], ["O", 0.2906, 0.4266, 0.9434], ["O", 0.0187, 0.0809, 0.9172], ["O", 0.9532, 0.5545, 0.199], ["O", 0.8455, 0.1695, 0.0472], ["Hf", 0.6179, 0.9726, 0.2153], ["Hf", 0.5945, 0.2886, 0.9103], ["Hf", 0.6147, 0.0836, 0.5173], ["O", 0.8096, 0.9938, 0.1788], ["Hf", 0.7606, 0.7598, 0.9561], ["O", 0.7284, 0.0567, 0.3657], ["O", 0.5108, 0.0263, 0.368], ["O", 0.0454, 0.0103, 0.1355], ["O", 0.0841, 0.7168, 0.1624], ["Hf", 0.8146, 0.1765, 0.2249], ["O", 0.9845, 0.8968, 0.6773], ["Hf", 0.0564, 0.2484, 0.3873], ["Hf", 0.1849, 0.0351, 0.9396], ["Hf", 0.9354, 0.7447, 0.5524], ["O", 0.6317, 0.5475, 0.7234], ["O", 0.732, 0.5942, 0.2762], ["O", 0.3868, 0.2294, 0.2351], ["O", 0.6357, 0.1512, 0.1814], ["Hf", 0.311, 0.3315, 0.7774], ["B", 0.0373, 0.6372, 0.2324], ["O", 0.6597, 0.7409, 0.8119], ["Hf", 0.3499, 0.0444, 0.2633], ["Hf", 0.1892, 0.7964, 0.4182], ["O", 0.6521, 0.1318, 0.9053], ["B", 0.6734, 0.7017, 0.2929], ["O", 0.7042, 0.6291, 0.0471], ["O", 0.2361, 0.2827, 0.4406], ["O", 0.2511, 0.6437, 0.9575], ["Hf", 0.8993, 0.99, 0.0197], ["O", 0.0077, 0.8396, 0.3984], ["O", 0.9289, 0.3707, 0.7611], ["O", 0.0857, 0.2779, 0.01], ["Hf", 0.1458, 0.8443, 0.7264], ["B", 0.1144, 0.5207, 0.3967], ["O", 0.9153, 0.8184, 0.032], ["O", 0.0448, 0.187, 0.5475], ["B", 0.3872, 0.9854, 0.7582], ["O", 0.0696, 0.6868, 0.7955], ["O", 0.65, 0.9917, 0.679], ["O", 0.2617, 0.9031, 0.3102], ["O", 0.6386, 0.392, 0.0585], ["Hf", 0.3084, 0.3799, 0.3103], ["B", 0.3121, 0.9999, 0.5556], ["Hf", 0.2876, 0.26, 0.0458], ["B", 0.2241, 0.529, 0.9651], ["B", 0.8076, 0.387, 0.7567], ["Hf", 0.5708, 0.4143, 0.6197], ["O", 0.6533, 0.895, 0.0232], ["O", 0.5582, 0.701, 0.3206], ["O", 0.816, 0.8804, 0.5225], ["O", 0.7906, 0.1239, 0.5631], ["B", 0.9506, 0.6584, 0.7942], ["O", 0.8856, 0.6605, 0.6968], ["O", 0.0899, 0.6299, 0.3462], ["Hf", 0.4569, 0.5857, 0.4047], ["O", 0.4594, 0.9676, 0.1559], ["O", 0.2245, 0.4672, 0.7271], ["O", 0.5717, 0.2456, 0.5443], ["O", 0.1055, 0.5183, 0.0031], ["O", 0.3001, 0.2333, 0.6328], ["B", 0.5932, 0.6488, 0.7693], ["O", 0.1024, 0.4217, 0.3267], ["O", 0.4711, 0.6591, 0.7705], ["O", 0.8753, 0.6085, 0.4638], ["O", 0.3329, 0.6999, 0.4781], ["Hf", 0.8998, 0.2517, 0.6119], ["O", 0.4522, 0.0639, 0.8266], ["O", 0.2719, 0.0851, 0.083], ["Hf", 0.9363, 0.2548, 0.9189], ["O", 0.1539, 0.1281, 0.2802], ["O", 0.8858, 0.1512, 0.7627], ["O", 0.7275, 0.8118, 0.2829], ["O", 0.2237, 0.9181, 0.5568], ["O", 0.7344, 0.3559, 0.2599], ["O", 0.4624, 0.2738, 0.0301]]}, "structure_after_r2scan": {"lattice_angstrom": [[11.398, 0.148, -0.185], [0.148, 11.212, -0.126], [-0.185, -0.126, 11.509]], "sites_fractional": [["O", 0.3115, 0.5522, 0.3205], ["O", 0.3054, 0.0872, 0.4758], ["O", 0.1159, 0.7231, 0.5789], ["O", 0.7606, 0.3769, 0.6454], ["Hf", 0.0725, 0.7061, 0.9837], ["Hf", 0.7794, 0.474, 0.4112], ["B", 0.2856, 0.2018, 0.5218], ["Hf", 0.7716, 0.4965, 0.1233], ["O", 0.8974, 0.3349, 0.4495], ["O", 0.4166, 0.4947, 0.5604], ["O", 0.2923, 0.7365, 0.7276], ["Hf", 0.8319, 0.9948, 0.6919], ["O", 0.9657, 0.0816, 0.3194], ["O", 0.1278, 0.8642, 0.9173], ["O", 0.4875, 0.4219, 0.3073], ["Hf", 0.6012, 0.9707, 0.8496], ["B", 0.4028, 0.7541, 0.7732], ["O", 0.9626, 0.2812, 0.23], ["O", 0.8922, 0.4037, 0.0342], ["B", 0.0619, 0.0659, 0.2374], ["O", 0.1487, 0.5058, 0.5047], ["Hf", 0.8569, 0.9282, 0.3522], ["O", 0.4422, 0.8647, 0.8013], ["Hf", 0.5532, 0.3084, 0.1857], ["O", 0.9047, 0.6439, 0.8955], ["O", 0.7498, 0.3563, 0.8535], ["Hf", 0.047, 0.4049, 0.1333], ["O", 0.2464, 0.1967, 0.8812], ["O", 0.2549, 0.978, 0.7879], ["O", 0.3957, 0.9936, 0.6371], ["O", 0.6264, 0.5056, 0.4809], ["O", 0.2284, 0.3819, 0.1594], ["O", 0.8029, 0.9362, 0.8567], ["Hf", 0.2606, 0.5872, 0.6146], ["O", 0.4932, 0.3445, 0.7734], ["O", 0.2866, 0.4226, 0.9438], ["O", 0.0115, 0.0791, 0.9207], ["O", 0.9511, 0.5606, 0.1978], ["O", 0.8431, 0.1717, 0.0483], ["Hf", 0.6193, 0.9728, 0.2046], ["Hf", 0.5968, 0.2912, 0.9106], ["Hf", 0.6249, 0.0836, 0.5088], ["O", 0.813, 0.9929, 0.1785], ["Hf", 0.7623, 0.7585, 0.9527], ["O", 0.7341, 0.068, 0.3611], ["O", 0.5166, 0.0282, 0.3632], ["O", 0.0458, 0.0089, 0.1355], ["O", 0.0859, 0.7166, 0.1629], ["Hf", 0.8167, 0.1803, 0.2245], ["O", 0.9815, 0.8966, 0.6748], ["Hf", 0.0597, 0.2495, 0.3891], ["Hf", 0.1803, 0.0356, 0.9427], ["Hf", 0.9353, 0.7447, 0.5471], ["O", 0.6377, 0.547, 0.7294], ["O", 0.7254, 0.5953, 0.2775], ["O", 0.3906, 0.228, 0.2301], ["O", 0.6362, 0.1521, 0.1751], ["Hf", 0.3151, 0.3234, 0.7812], ["B", 0.037, 0.6414, 0.2322], ["O", 0.6546, 0.7485, 0.8096], ["Hf", 0.3523, 0.0391, 0.2638], ["Hf", 0.189, 0.799, 0.4204], ["O", 0.6538, 0.1313, 0.8995], ["B", 0.6685, 0.7063, 0.2975], ["O", 0.7065, 0.6317, 0.0436], ["O", 0.2437, 0.2822, 0.4396], ["O", 0.2478, 0.6418, 0.9603], ["Hf", 0.8966, 0.9908, 0.0206], ["O", 0.0071, 0.8424, 0.3992], ["O", 0.9302, 0.3718, 0.7656], ["O", 0.0846, 0.2748, 0.0144], ["Hf", 0.1427, 0.8428, 0.7288], ["B", 0.1138, 0.5216, 0.3954], ["O", 0.9146, 0.8157, 0.0334], ["O", 0.0541, 0.1918, 0.5483], ["B", 0.3805, 0.9841, 0.7628], ["O", 0.0676, 0.6853, 0.7941], ["O", 0.6495, 0.9947, 0.673], ["O", 0.2672, 0.899, 0.3156], ["O", 0.6389, 0.3947, 0.0589], ["Hf", 0.3116, 0.379, 0.3112], ["B", 0.3054, 0.9972, 0.5601], ["Hf", 0.2888, 0.2596, 0.0471], ["B", 0.2205, 0.5266, 0.9669], ["B", 0.8087, 0.3847, 0.758], ["Hf", 0.572, 0.414, 0.6218], ["O", 0.6567, 0.9012, 0.0193], ["O", 0.5573, 0.7078, 0.3335], ["O", 0.8119, 0.881, 0.5145], ["O", 0.7985, 0.1218, 0.562], ["B", 0.9492, 0.6599, 0.7872], ["O", 0.8837, 0.6664, 0.6892], ["O", 0.0896, 0.6325, 0.3466], ["Hf", 0.4572, 0.5894, 0.4088], ["O", 0.4575, 0.9575, 0.1555], ["O", 0.2344, 0.4636, 0.7245], ["O", 0.5746, 0.2461, 0.5399], ["O", 0.1031, 0.5177, 0.0044], ["O", 0.3038, 0.2313, 0.6327], ["B", 0.5929, 0.6496, 0.7719], ["O", 0.1031, 0.4213, 0.3244], ["O", 0.4709, 0.6539, 0.7756], ["O", 0.8771, 0.6049, 0.4589], ["O", 0.3331, 0.702, 0.4858], ["Hf", 0.9063, 0.2514, 0.6122], ["O", 0.4486, 0.0658, 0.8283], ["O", 0.2713, 0.0835, 0.0844], ["Hf", 0.9324, 0.2545, 0.9211], ["O", 0.157, 0.1262, 0.2814], ["O", 0.8883, 0.1518, 0.7605], ["O", 0.7222, 0.8153, 0.2799], ["O", 0.2131, 0.9215, 0.5588], ["O", 0.7337, 0.3566, 0.26], ["O", 0.4624, 0.2758, 0.025]]}, "run_times": ["r²SCAN and HSE06 on the channel's crystal in our DFT code (4 atoms): 11 s on 16 vCPUs (Intel Xeon).", "melt, quench and vibrations of the glass with PET-MAD, 6 runs (114 atoms): 2,538 to 2,713 s each on 4 vCPUs (AMD EPYC).", "r²SCAN relaxation of the glass in our DFT code, 6 runs (114 atoms): 170 to 969 s each on 16 vCPUs (AMD EPYC, Intel Xeon).", "levels of the glass in our DFT code, once with HSE06 and twice with dielectric-dependent PBE0, 6 runs (114 atoms): 505 to 909 s each on 16 vCPUs (AMD EPYC, Intel Xeon).", "melt and quench of the insulator on the channel with PET-MAD, 10 runs (291 atoms): 1,188 to 1,873 s each on 16 vCPUs (AMD EPYC).", "r²SCAN relaxation of the stack in our DFT code, 10 runs (381 atoms): 717 to 1,431 s each on 16 vCPUs (Intel Xeon)."]}